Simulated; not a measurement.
{"step": "CH2NH* → CHNH* + H*", "face": "tetragonal WSi₂(112)", "about": "Part of a network of reactions for the thermal atomic layer deposition of WSi2 on itself. The slab was cut from the crystal at rev-vdW-DF2's lattice (a = 3.226, c = 7.858 Å), and is 8.4 Å thick, with its lowest 57% of atoms held and Si outermost. In rev-vdW-DF2 it had the lowest surface energy of 19 endings of 9 low-index faces that aren't polar, each in its smallest cell, at chemical potentials midway between those of the film's equilibria with its two neighbouring solids. In rev-vdW-DF2's tests of this slab with Cl, CO and an adatom, a finer k-mesh than the energies' moved an energy of adsorption by up to 0.005 eV (0.3%), a wider cell (where the site was the same) by 0.04 eV (2.4%), and more held layers by 0.09 eV (5.5%), where the percentages are of those energies' mean size. Its outer atoms shift off their symmetric places, in patterns that lie within 0.02 eV a cell of one another. The film is taken to be this form of the crystal, though it may grow in another, or be amorphous.", "method": "Plane-wave PAW DFT in our DFT code. rev-vdW-DF2 made the structures and vibrations, from starts that learned potentials proposed, and r²SCAN+rVV10, optB88-vdW and RPBE are single points on those structures. optB88-vdW is close kin to rev-vdW-DF2, so their agreement shows little, and RPBE has no dispersion, so it binds large fragments too weakly. A star marks what is adsorbed. Each fragment is alone in its cell on a clean face, where a film that grows is crowded and rough. Energies are electronic, with no zero-point energy unless they say so. The slab is W24Si60, with its lowest 48 atoms held, in a cell of 1.24 nm² by 25 Å, with a dipole correction. Its k-mesh is 2×2 shifted for structures and 3×3 for energies, which are extrapolated from a Gaussian smearing of 0.2 eV. Each energy had a search for lower electronic states. rev-vdW-DF2's also tested for a magnet, and the other methods have spin only where it found one. Wavenumbers are with the slab held still, so by the reduced mass the stretch of a bond to one of its atoms is too low, by up to about half where that atom is much the lighter. Reactants and products are each at their lowest found, and apart, from runs that aren't among those timed here. Free molecules and solids were relaxed in rev-vdW-DF2 too, in cells and meshes of their own, and each method has one cutoff for them and the slab. Atoms count as bonded within 1.22 times the sum of their covalent radii plus 0.1 Å, and hollows of different stacking aren't told apart.", "search": "The learned potential PET-MAD began 18 scans and 40 guesses with the bonds half made, and refined the lowest, which it also tried at 24 other places. Another learned potential climbed from 32 copies of the lowest tops. DFT tried 4 of the lowest paths, and a lower one may exist. Moves between sites and conformers are taken to be faster than the step. One calculator jumped between all these structures, which is the likely cause of any warning on its trajectory's energy.", "known_errors": ["Against 15 barriers of small molecules on Ru, Rh, Ir and NiAl, derived from measurements (three are those of functionals that match molecular beams, one of them RPBE), the mean absolute error was 0.41 eV (46% of the mean size) in rev-vdW-DF2, 0.50 (55%) in r²SCAN+rVV10, 0.35 (39%) in optB88-vdW and 0.16 (18%) in RPBE. On average rev-vdW-DF2 put the 7 from the gas 0.56 eV (77%) too low, the 5 splittings on the surface 0.29 eV (31%) too low and the 3 recombinations 0.28 eV (22%) too high. In rev-vdW-DF2, 29 differences between them of over 0.2 eV (0.87 on average) were 58% off, and 86% had the right sign. So rev-vdW-DF2 missed our pass mark (0.2 eV and 25%, with differences under 50% off and 85% right in sign). RPBE met it. Trends between faces are barely tested. No measured case had a halogen, a precursor or a large ligand, or was on Mo or a silicide.", "A random 162 steps were searched again on PET-MAD alone, about three times as hard and from another seed. In rev-vdW-DF2 its top was over 0.1 eV lower (about 14% of a typical barrier) in 24, and that much higher in 11. Only 10 of the lower ones were converged saddles that lead to the products, and those were at most 0.5 eV lower.", "As a test of the program alone, VASP made r²SCAN+rVV10 single points on the same structures for 1099 steps of smaller fragments without spin. Its barriers differed from our DFT code's by a mean 0.004 eV (0.6% of their mean size), and by at most 0.03."], "outcome": "The top is a saddle that was converged on DFT's forces, with a negative curvature along its mode. DFT relaxations from its two sides gave the structures before and after it. Those could stop at 0.05 eV/Å, so either may be a shelf and no true minimum.", "top_above_the_reactants_eV": {"rev-vdW-DF2": 1.14, "r²SCAN+rVV10": 1.27, "optB88-vdW": 1.17, "RPBE": 1.16, "range": "0.13 eV, 11% of their mean size (0.13 eV without RPBE)"}, "top_above_the_free_molecule_eV": {"rev-vdW-DF2": -0.7, "r²SCAN+rVV10": -0.81, "optB88-vdW": -0.67, "RPBE": -0.04, "range": "0.77 eV, 139% of their mean size (0.14 eV without RPBE)", "signs": "agree"}, "reaction_energy_eV": {"rev-vdW-DF2": 0.22, "r²SCAN+rVV10": 0.21, "optB88-vdW": 0.25, "RPBE": 0.25, "range": "0.04 eV, 17% of their mean size (0.04 eV without RPBE)", "signs": "agree"}, "rates": {"about": "By transition-state theory, at kT/h over the highest in free energy of the top and the two sides, with no tunnelling, diffusion or count of equivalent paths. Where two fragments meet, a constant is per site, and is to be multiplied by both coverages. The adsorbate's atoms vibrate harmonically on a rigid slab, with imaginary modes and those under 50 cm⁻¹ raised to that, which understates the entropy of what is loosely bound.", "°C": [200, 300, 400], "forward": {"rev-vdW-DF2_zero_point_change_to_the_top_eV": -0.16, "rev-vdW-DF2_prefactor_over_the_top_at_300_°C_per_s": "5.6e+12", "log10_rate_constant_per_s": {"rev-vdW-DF2": [2.3, 4.2, 5.5], "r²SCAN+rVV10": [0.9, 3.0, 4.5], "optB88-vdW": [2.0, 3.9, 5.3], "RPBE": [2.1, 4.0, 5.3], "range": [1.4, 1.2, 1.0], "range_without_RPBE": [1.4, 1.2, 1.0]}}, "backward": {"rev-vdW-DF2_zero_point_change_to_the_top_eV": -0.06, "rev-vdW-DF2_prefactor_over_the_top_at_300_°C_per_s": "4.5e+12", "log10_rate_constant_per_s": {"rev-vdW-DF2": [3.5, 5.1, 6.2], "r²SCAN+rVV10": [2.0, 3.9, 5.2], "optB88-vdW": [3.4, 5.1, 6.2], "RPBE": [3.6, 5.2, 6.3], "range": [1.6, 1.3, 1.1], "range_without_RPBE": [1.5, 1.2, 1.0]}}, "from_the_gas": {"about": "Of an ideal gas that is trapped at every collision, and then either leaves or takes this step, on 15 sites a nm².", "collisions_per_site_and_s_at_10_Pa": [15000.0, 14000.0, 13000.0], "log10_chance_per_collision": {"rev-vdW-DF2": [0.0, 0.0, 0.0], "r²SCAN+rVV10": [0.0, 0.0, 0.0], "optB88-vdW": [0.0, 0.0, 0.0], "RPBE": [-3.5, -3.7, -3.7], "range": [3.5, 3.7, 3.7], "range_without_RPBE": [0.0, 0.0, 0.0]}}}, "in_rev-vdW-DF2": {"apart": {"CH2NH*": "C to 1 Si; N to 1 Si", "CHNH*": "C to 1 Si and 1 W; N to 1 Si", "H*": "H to 1 Si"}, "along_the_path": {"before": {"eV_against_the_top_on_the_structures_mesh": -0.92, "parting_C1–H2_Å": 1.1, "bonded": "C to 1 Si; N to 1 Si"}, "top": {"eV_against_the_top_on_the_structures_mesh": 0.0, "parting_C1–H2_Å": 1.67, "bonded": "C to 1 Si; H to 1 Si; N to 1 Si"}, "after": {"eV_against_the_top_on_the_structures_mesh": -0.65, "parting_C1–H2_Å": 3.0, "bonded": "C to 1 Si; H to 1 Si; N to 1 Si"}}, "at_the_top": {"bonds_to_the_slab_Å": {"C1–Si(s)": [1.92], "H2–Si(s)": [1.64], "N4–Si(s)": [1.85]}, "own_bonds_Å": {"C1–H3": 1.1, "C1–N4": 1.34, "N4–H5": 1.02}, "bader_charge_e": -1.47, "bader_charges_e": {"C1": -0.09, "H2": -0.41, "H3": 0.07, "N4": -1.42, "H5": 0.39}, "work_function_eV": {"clean": 4.63, "with_it": 3.98}, "largest_move_of_a_slab_atom_Å": 0.36, "wavenumbers_cm-1": "808i 177 299 364 436 471 574 724 914 1106 1238 1310 1434 2988 3414", "structure_Å": "C1 0.00 0.00 1.42; H2 -0.45 1.60 1.26; H3 -0.67 0.02 2.29; N4 1.28 -0.38 1.60; H5 1.68 -0.38 2.54; Si(s) -0.64 -0.33 -0.36; Si(s) -1.18 2.40 0.04; Si(s) 2.13 -0.90 0.04"}}, "notes": ["No barrier was sought between the gas and its adsorbed state."], "run_times": ["a search for a fragment's poses with the learned potential PET-MAD (89 atoms): 189 s on 16 vCPUs (AMD EPYC).", "a search for a step's saddles with the learned potential PET-MAD (89 atoms): 783 s on 16 vCPUs (Intel Xeon).", "rev-vdW-DF2 search for a saddle and its ends in our DFT code, with the learned potential PET-MAD choosing the steps, 2 runs (89 atoms): 620 to 844 s each on 16 vCPUs (AMD EPYC, Intel Xeon).", "rev-vdW-DF2 relaxation of a slab in our DFT code (84 atoms): 26 s on 16 vCPUs (AMD EPYC).", "rev-vdW-DF2 single point on a slab in our DFT code, with a search for lower electronic states, 3 runs (84 to 89 atoms): 16 to 416 s each on 16 vCPUs (AMD EPYC, Intel Xeon).", "r²SCAN+rVV10 single point on a slab in our DFT code, with a search for lower electronic states, 2 runs (84 to 89 atoms): 82 to 284 s each on 16 vCPUs (AMD EPYC, Intel Xeon).", "optB88-vdW single point on a slab in our DFT code, with a search for lower electronic states, 2 runs (84 to 89 atoms): 29 to 43 s each on 16 vCPUs (AMD EPYC).", "RPBE single point on a slab in our DFT code, with a search for lower electronic states, 2 runs (84 to 89 atoms): 19 to 37 s each on 16 vCPUs (AMD EPYC, Intel Xeon).", "searches for saddles and their ends with a learned potential, and not DFT (89 atoms): 7 s on one shared H100.", "rev-vdW-DF2 force constants of an adsorbate by finite differences in our DFT code (89 atoms): 340 s on 16 vCPUs (AMD EPYC)."]}